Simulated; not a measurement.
{"formula": "ZrAg", "space_group": "P4/nmm", "property": "relaxed structure and ground state", "method": {"name": "vdW-DF-cx", "program": "VASP 6.6.1", "in_general": "The crystal is relaxed with density functional theory in VASP, a plane-wave PAW code, using vdW-DF-cx, a nonlocal van der Waals functional, with spin. DFT starts from a learned potential's guess (PET-MAD or PET-OMat) where that lies near the starting structure, and from the starting structure too where the guess goes far. A few collinear magnetic orders are tried wherever a moment survives, and the relaxation keeps the starting symmetry unless such an order lowers it. All this is at 0 K, for perfectly ordered crystals, without zero-point energy, spin–orbit coupling or a Hubbard U. VASP gives the energies, forces and stresses, and our own optimiser moves the atoms and the cell, with the stress corrected for the finite cutoff."}, "values": {"volume_Å3_per_atom": 19.47, "density_g_per_cm3": 8.49, "formation_energy_eV_per_atom": -0.157, "band_gap_eV": 0.0, "magnetic_order": "none"}, "structure": {"origin_choice": 2, "cell": {"a": 3.452, "c": 6.535}, "sites": [["Zr", "2c", 0.25, 0.25, 0.1441], ["Ag", "2c", 0.25, 0.25, 0.6137]], "relaxed_in": "vdW-DF-cx", "starting_structure": "a measured one from the Crystallography Open Database", "before_relaxation": {"space_group": "P4/nmm", "origin_choice": 2, "cell": {"a": 3.468, "c": 6.603}, "sites": [["Zr", "2c", 0.25, 0.25, 0.145], ["Ag", "2c", 0.25, 0.25, 0.605]]}}, "measured": ["Measured at an unlisted temperature: a = 3.468 Å and c = 6.603 Å (Acta Chemica Scandinavica, 1952; COD 1509569). The relaxed volume is 1.9% smaller. In the measured cell, the relaxed fractional coordinates put every atom within 0.06 Å of its measured place."], "notes_on_the_results": {"notes": ["Relaxed ZrAg: space group P4/nmm, 4 atoms in the primitive cell, 19.47 Å³ per atom, 8.49 g/cm³", "Neighbours: Zr has 6 Ag (4 at 2.91, 1 at 3.07 and 1 at 3.47 Å) and 8 Zr (4 at 3.08 and 4 at 3.45 Å). Ag has 4 Ag at 2.86 Å and 6 Zr (4 at 2.91, 1 at 3.07 and 1 at 3.47 Å) [4 more Ag at 3.45 Å].", "Formation energy: −0.157 eV per atom, from hcp Zr (space group P6_3/mmc) and fcc Ag (space group Fm-3m).", "Magnetism: no moments. No lower state came from starting with parallel spins.", "Band gap (vdW-DF-cx): none, so it is a metal. The density of states at the Fermi level, averaged over about 0.1 eV, is 0.57 per eV per atom."]}, "run_times": {"this_calculation": ["VASP, vdW-DF-cx single point, 3 runs (4 atoms, light settings): from 23 s (64 k-points, spin-polarised) to 31 s (294 k-points, spin-polarised) on 16 vCPUs, summing to 79 s.", "The learned potential PET-OMat, finite-difference Hessian to precondition DFT's relaxation, 2 runs (4 atoms): 7 to 10 s each on 4 vCPUs (Intel Xeon).", "VASP, vdW-DF-cx relaxation, 2 runs (4 atoms): 2.9 min (216 k-points, 4 steps) and 3.0 min (1,352 k-points, 3 steps) on 16 vCPUs.", "VASP, vdW-DF-cx single point with band energies (4 atoms, 512 k-points, bands at 158 k-points): 68 s on 16 vCPUs (AMD EPYC).", "Together these used 2.2 vCPU-hours."]}}